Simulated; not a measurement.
{"formula": "Cs3Li2ScBr8", "space_group": "P-3m1", "property": "electric field gradients and quadrupole couplings", "method": {"name": "r²SCAN+rVV10", "program": "dft", "known_error": "In our tests on 74 crystals, 83 quadrupole couplings of various elements lay typically 10% from the measured ones, and within 25% four times in five, though small ones can be far off."}, "notes": ["The gradients are for atoms at rest. Vzz is the tensor's principal value of largest size. A coupling is the size of eQVzz/h, for the isotope's tabulated quadrupole moment Q (Stone, IAEA, INDC(NDS)-0833, 2021). A site's number counts its element's sites in the structure's order.", "The remaining notes are on the crystal's structure and ground state.", "The gap of a halide in r²SCAN+rVV10 is typically 25 to 35% too narrow, by our tests."], "values": {"sites": {"Cs1": {"Vzz_1e21_V_per_m2": 0.66, "asymmetry": 0.0, "isotope": "133Cs", "quadrupole_coupling_size_MHz": 0.054, "highest_NQR_line_MHz": 0.012}, "Cs2": {"Vzz_1e21_V_per_m2": -5.03, "asymmetry": 0.0, "isotope": "133Cs", "quadrupole_coupling_size_MHz": 0.417, "highest_NQR_line_MHz": 0.089}, "Li": {"Vzz_1e21_V_per_m2": -0.179, "asymmetry": 0.0, "isotope": "7Li", "quadrupole_coupling_size_MHz": 0.173, "highest_NQR_line_MHz": 0.086}, "Sc": {"Vzz_1e21_V_per_m2": -0.5, "asymmetry": 0.0, "isotope": "45Sc", "quadrupole_coupling_size_MHz": 2.68, "highest_NQR_line_MHz": 0.575}, "Br1": {"Vzz_1e21_V_per_m2": 4.4, "asymmetry": 0.0, "Vzz_axis": "along c (towards a neighbouring Li)", "isotope": "79Br", "quadrupole_coupling_size_MHz": 32.9, "highest_NQR_line_MHz": 16.4}, "Br2": {"Vzz_1e21_V_per_m2": 14.5, "asymmetry": 0.05, "Vzz_axis": "along its bonds to Li and Sc", "isotope": "79Br", "quadrupole_coupling_size_MHz": 108, "highest_NQR_line_MHz": 54.0}}}, "structure": {"cell": {"a": 7.532, "c": 9.902}, "sites": [["Cs", "1a", 0, 0, 0], ["Cs", "2d", "1/3", "2/3", 0.3604], ["Li", "2d", "1/3", "2/3", 0.7872], ["Sc", "1b", 0, 0, 0.5], ["Br", "2d", "1/3", "2/3", 0.0218], ["Br", "6i", 0.1617, 0.8383, 0.6602]], "relaxed_in": "r²SCAN+rVV10", "starting_structure": "a calculated one from the Alexandria database"}, "ground_state": {"method": "r²SCAN+rVV10", "program": "dft", "energy_above_hull_meV_per_atom": 75, "magnetic_order": "none"}, "notes_on_the_results": {"notes": ["By Löwdin's projections, Br1's p orbital along the axis of Vzz holds 1.84 electrons, and the two across it 1.90 each on average; Br2's p orbital along the axis of Vzz holds 1.77 electrons, and the two across it 1.85 each on average. These counts move charge from anions to cations, so they compare only between sites with like neighbours, and to about 0.03 electron. In our tests an imbalance of under 0.2 electron followed the gradient poorly."]}, "run_times": {"this_property": ["r²SCAN+rVV10 single point with electric field gradients (14 atoms, 100 k-points): 37 s on 4 vCPUs (Intel Xeon).", "r²SCAN+rVV10 single point (14 atoms, 100 k-points): 37 s on 4 vCPUs (Intel Xeon).", "Together these used 4.9 vCPU-minutes."]}}